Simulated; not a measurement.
{"formula": "Cu3InTiS4", "space_group": "P2_1/m", "property": "refractive index and optical absorption", "method": {"name": "r²SCAN by independent particles, moved to HSE06's gap, without excitons, local fields, phonons or spin–orbit coupling", "program": "dft", "known_error": "In our tests on 54 crystals with direct gaps over 1.2 eV, it missed the refractive index measured below the gap by 3% on average, while Abbe numbers were about a quarter too high, and absorption near the edge was often only half the measured."}, "notes": ["The onsets share the error of HSE06's gap. In our tests on nine compounds of Cu with an early transition metal, HSE06 was usually too wide, by 0.3 eV on average, and in two such oxides of Ag it was within 0.25.", "Coordinates of k are in the reciprocal axes of the conventional cell.", "The remaining notes are on the crystal's structure and ground state.", "r²SCAN puts Cu's and Ag's filled d levels too high, so such a compound's gap is typically 0.6 to 1.1 eV too narrow, and can close."], "caution": "The crystal's structure or ground state is in some doubt; see the notes after the results.", "values": {"refractive_index_at_long_wavelengths": 2.73, "electronic_permittivity": 7.46, "refractive_index_at_589_nm": 3.09, "refractive_index_at_589_nm_by_polarisation": {"along b": 2.95, "nearly perpendicular to the ab plane": 2.98, "at 9° from a": 3.33}, "birefringence_at_long_wavelengths": 0.268, "birefringence_at_589_nm": 0.374, "abbe_number": null, "onset_of_direct_absorption_at_1_per_μm_eV": 2.61, "onset_above_band_gap_eV": 0.4, "onset_of_direct_absorption_at_10_per_μm_eV": 2.81, "direct_absorption_at_589_nm_per_μm": 0, "efficiency_of_an_ideal_solar_cell_0.5_μm_thick_by_direct_absorption_percent": 8.7}, "structure": {"cell": {"a": 5.561, "b": 7.382, "c": 9.665, "beta": 108.25}, "sites": [["Cu", "2e", 0.1374, 0.25, 0.2861], ["Cu", "4f", 0.2684, 0.0075, 0.4972], ["In", "2e", 0.0466, 0.25, 0.8752], ["Ti", "2e", 0.6332, 0.25, 0.2775], ["S", "2e", 0.7822, 0.25, 0.089], ["S", "2e", 0.9744, 0.25, 0.4926], ["S", "4f", 0.3954, 0.5018, 0.2882]], "relaxed_in": "r²SCAN", "starting_structure": "a calculated one from the Open Quantum Materials Database"}, "ground_state": {"method": "r²SCAN", "program": "dft", "energy_above_hull_meV_per_atom": 122, "magnetic_order": "none"}, "notes_on_the_results": {"notes": ["Every transition is moved up by 0.85 eV, which makes the least direct gap 2.57 eV, as in HSE06. The band gap in HSE06 is 2.22 eV, and without phonons nothing is absorbed between the two.", "The transition across r²SCAN's least direct gap, at a point near k = (0.42, 0, −0.57), is weak: its Kane energy 2|p|²/m is 0.01 eV, as a mean over polarisations. The first transition at that point whose mean Kane energy is 1 eV or more lies 1.63 eV higher.", "The polarisations' onsets lie close together: their spread, from where one reaches 1 per μm to where all do, is 0.06 eV.", "Up to 10 eV, the mean ε₂, smoothed by 0.1 eV, has peaks of 10 at 3.7 eV and 7.0 at 7.0 eV.", "The mean index rises by 0.5112 from 656 to 486 nm, for an Abbe number of 4.1, which doesn't count, since the crystal absorbs at or near those wavelengths.", "Sunlight (AM1.5G) offers 10.3 mA/cm² above the band gap of 2.22 eV, of which a film 500 nm thick on a mirror, with no reflection at its front, absorbs 5.0 by direct transitions. With only the radiative loss of a perfect absorber with that gap, a film's efficiency would be 8.7%. With so indirect a gap a real film also absorbs with a phonon's help, as silicon does, and could be far more efficient.", "The remaining notes are on the crystal's structure and ground state.", "The crystal's relaxation moved far from the starting structure."]}, "run_times": {"this_property": ["HSE06 single point with band energies (18 atoms, 40 k-points, bands at 8 k-points): 44 s on 16 vCPUs (AMD EPYC).", "r²SCAN single point with independent-particle optics (18 atoms, 54 k-points, 188 bands, k·p interpolation between the k-points): 63 s on 4 vCPUs (AMD EPYC).", "r²SCAN single point with independent-particle optics (18 atoms, 54 k-points, 1 k-point for the optics, 40 empty bands): 23 s on 4 vCPUs (AMD EPYC).", "Together these used 17 vCPU-minutes."]}}